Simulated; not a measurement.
{"formula": "CsCrSnCl6", "space_group": "P312", "property": "magnetic ordering temperature, exchange couplings and magnons", "method": {"name": "r²SCAN+U+rVV10 (U = 1 eV on Cr) fit to collinear orders' energies, with a classical Monte Carlo", "program": "The DFT code and UppASD 6.0.2", "known_error": "On oxides and fluorides with a U it was mostly too low, and came within a quarter of the measured ordering temperature for 7 of 9 in our first test but only 1 of 11 in a second, where it gave 0.1 to 2 times the measured one, and it was far too high for a ferromagnetic iodide."}, "notes": ["These values belong to the calculated collinear order, which may well not be the real one, and another order would have others.", "The couplings are from the energies of collinear orders, with the relaxed crystal held. 10 runs were made, in cells of up to 36 atoms. The k-meshes have 12 to 32 points.", "The model leaves out anisotropy, which can hold a collinear order against a small gain.", "The Curie–Weiss temperature is much rougher than an ordering temperature, and can have the wrong sign where couplings compete.", "A coupling's neighbours are the number of such pairs that an atom of its first site has, on average.", "With the same couplings, quantum spins S would have mean-field and Curie–Weiss temperatures (S + 1)/S times as large as these classical ones.", "With a U the couplings and magnons may still be too strong. Classical spins order too low, which can hide that in the temperature.", "The values leave out spin–orbit coupling.", "The remaining notes are on the crystal's structure and ground state.", "In our tests on five chlorides and bromides, the gap in r²SCAN with a U was up to 1.5 eV too narrow.", "r²SCAN+U+rVV10 can choose the wrong magnetic order, or give one to a crystal that really has none."], "caution": "Some of these results are doubtful; see the notes after them.", "structure": {"cell": {"a": 6.844, "c": 7.421}, "sites": [["Cs", "1a", 0, 0, 0], ["Cr", "1d", "1/3", "2/3", 0.5], ["Sn", "1f", "2/3", "1/3", 0.5], ["Cl", "6l", 0.0507, 0.3903, 0.3124]], "relaxed_in": "r²SCAN+U+rVV10 (U = 1 eV on Cr)", "starting_structure": "a calculated one from the Alexandria database"}, "values": {"neel_temperature_K": null, "mean_field_temperature_K": null, "curie_weiss_temperature_K": -11, "model_keeps_the_order": false, "magnon_bandwidth_meV": null, "mean_spins_with_what_they_induce_μB": {"Cr": 3.0}, "chief_couplings": [{"pair": "Cr–Cr", "distance_Å": 6.84, "neighbours": 6, "spins": "67% opposed", "J_meV": -0.45}, {"pair": "Cr–Cr", "distance_Å": 7.42, "neighbours": 2, "spins": "opposed", "J_meV": -0.01}]}, "ground_state": {"method": "r²SCAN+U+rVV10", "program": "dft", "energy_above_hull_meV_per_atom": 82, "magnetic_order": "antiferromagnetic"}, "notes_on_the_results": {"notes": ["They are fitted to E = −Σ J e·e over pairs of unit vectors, so a positive J favours parallel spins. There are 2 couplings, out to 7.4 Å, which take in those of longer bonds. The fit misses the energies by 0.01 meV per spin, where those energies span 1.8 meV per spin.", "All of one atom's couplings add up to: Cr +0.93 meV. In such a sum each counts as positive where it favours this order. In the model, parallel spins lie 1.8 meV per spin above this order, with the structure held.", "Cooled in UppASD, the model ends in a spiral or canted state, 0.23 meV per spin below this order. That gain is 32.8% of the cooled state's energy. In that state the Cr–Cr pairs at 6.84 Å that are parallel in this order have a mean cosine of −0.50, and the Cr–Cr pairs at 6.84 Å that are opposed in this order have a mean cosine of −0.50.", "In a classical Monte Carlo (UppASD) the cooled state orders at 2.0 K, against 5.3 K in mean field. Since that state isn't the collinear order that was calculated, neither of its temperatures is given as a value. In one direction its order has next to no stiffness, since its layers or chains are hardly coupled or since couplings cancel, and a lone layer or chain of such spins never quite orders. So the Monte Carlo's figure is only an estimate: the temperature at which the order spreads across the finite sample that was simulated, or across one of its layers. Whether and where the real crystal orders would depend on its anisotropy and on quantum fluctuations, which are left out."]}, "run_times": {"this_property": ["r²SCAN+U+rVV10 single point, 10 runs (spin-polarised): from 10 s (18 atoms, 32 k-points) to 41 s (36 atoms, 12 k-points) on 16 vCPUs (Intel Xeon), summing to 3.8 min.", "UppASD, classical Heisenberg Monte Carlo temperature scan with the model's ground state (2 spins and 8 couplings per cell, supercells of some thousands of spins): 38 s on 16 vCPUs (AMD EPYC).", "Together these used 71 vCPU-minutes."]}}